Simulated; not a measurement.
{"formula": "SrIrCuAl5", "space_group": "Imm2", "property": "orbital make-up of the electronic states", "method": {"name": "r²SCAN, with Löwdin's projections of the states", "program": "our DFT code", "known_error": "In our tests on 61 crystals, our DFT code and VASP agreed within 0.05 eV on a centre and 1 point on a share nine times in ten, but another choice of orbitals often changes a share by 10 to 60% of itself, and typically moves a centre by 0.1 eV, or by 0.3 for an early metal's d and 0.7 for a metal's p."}, "notes": ["Our DFT code projects the states on free atoms' orbitals, made orthogonal by Löwdin's method, and our own script averages over energy, so counts and shares are approximate.", "A shell's centre is the mean energy of the middle 80% of its filled states, over all its element's atoms, and its marks are the means around their 10% and 90% points. Its count includes its share of the bonds, so a formally empty shell has one too.", "Energies are from the Fermi level, and states are counted down to −12 eV, or −17 for Al 3p. A shell may have gaps between its marks, so its centre is a mean and needn't be a level. Weight in a distant band can pull a mark far out, and the centre too.", "Densities of states are of both spins, and are converged to about 5%, except beside narrow peaks and in dips. Those at the Fermi level are averaged over about 0.1 eV, so beside a steep edge they take in its tail.", "The rest of the states lies in shells that aren't named, such as most elements' outer s, or in no orbital, as between the atoms. Most metals' empty p shells aren't projected on, so their neighbours' counts and shares take in part of that weight.", "The empty d shell of Sr is projected on for the shares, and not for the counts.", "The d shell of Sr is wide enough to take in part of the neighbours' states, so its weight at the Fermi level can be too high.", "These states are calculated without spin–orbit coupling, which would split Ir 5d."], "structure": {"cell": {"a": 4.056, "b": 7.252, "c": 9.987}, "sites": [["Sr", "2a", 0, 0, 0], ["Ir", "2b", 0, 0.5, 0.2292], ["Cu", "2b", 0, 0.5, 0.7558], ["Al", "2b", 0, 0.5, 0.9903], ["Al", "4d", 0, 0.1873, 0.6581], ["Al", "4d", 0, 0.1885, 0.3392]], "relaxed_in": "r²SCAN", "starting_structure": "a calculated one from the Open Quantum Materials Database"}, "values": {"filled_shells": {"Ir 5d": {"electrons_per_atom": 8.3, "centre_eV": -3.27, "lower_mark_eV": -5.0, "upper_mark_eV": -1.3}, "Cu 3d": {"electrons_per_atom": 9.7, "centre_eV": -3.97, "lower_mark_eV": -4.7, "upper_mark_eV": -3.0}, "Al 3p": {"electrons_per_atom": 2.3, "centre_eV": -3.39, "lower_mark_eV": -7.5, "upper_mark_eV": -0.6}}, "states_at_the_fermi_level_per_eV_per_atom": 0.27, "mean_states_per_eV_per_atom_in_ranges_from_the_fermi_level": {"−1.5 to 0 eV": 0.45, "−0.3 to 0 eV": 0.33, "0 to 0.3 eV": 0.24, "0 to 1.5 eV": 0.28}, "shares_at_the_fermi_level_percent": {"Al 3p": 51, "Ir 5d": 16, "Sr 4d": 12, "Cu 3d": 2, "the rest": 19}, "states_at_the_fermi_level_per_eV_per_atom_of_its_element": {"Sr 4d": 0.25, "Ir 5d": 0.35, "Cu 3d": 0.051, "Al 3p": 0.22}}, "ground_state": {"method": "r²SCAN", "program": "our DFT code", "energy_above_hull_meV_per_atom": 15, "magnetic_order": "none"}, "notes_on_the_results": {"notes": ["Within 1.5 eV of the Fermi level the density of states, per eV and atom and averaged over about 0.1 eV, is highest (0.60) at −1.40 eV. Within 1.5 eV of the Fermi level it is lowest (0.24) at the upper end of that range."]}, "run_times": {"this_property": ["Our DFT code, r²SCAN single point with density of states, 2 runs (8 atoms, 10×10×10 k-mesh, 19×19×19 k-mesh for the density of states): 63 to 67 s each on 16 vCPUs (AMD EPYC).", "Of these, the runs added for the analysis of the shells (methods run: r²SCAN) used 17 vCPU-minutes.", "Of these, the runs added for the analysis of the Fermi level (methods run: r²SCAN) used 18 vCPU-minutes.", "A calculation may also rest on runs that weren't added for it."]}}